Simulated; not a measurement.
{"formula": "Sr2Au4GeSi3", "space_group": "P-4m2", "property": "plasma frequency and Fermi velocity", "method": {"name": "r²SCAN", "program": "The DFT code and BoltzTraP2 26.3.1", "known_error": "In our tests on 28 metals, its plasma frequencies missed the measured ones by 13% in the median and were mostly too high, most of all in the magnets Fe and FeSn, at 1.7 and 2.6 times the measured."}, "notes": ["BoltzTraP2 interpolated the bands from 252 irreducible k-points. The sums over the Fermi surface are at 300 K, without spin–orbit coupling. The plasma frequency is Drude's, unscreened. All electrons are taken to have one mean free path λ, which isn't calculated. Correlations that make electrons heavier are left out."], "structure": {"cell": {"a": 4.422, "c": 10.414}, "sites": [["Sr", "2g", 0, 0.5, 0.2481], ["Au", "1a", 0, 0, 0], ["Au", "1b", 0.5, 0.5, 0], ["Au", "2g", 0, 0.5, 0.6337], ["Ge", "1c", 0.5, 0.5, 0.5], ["Si", "1d", 0, 0, 0.5], ["Si", "2g", 0, 0.5, 0.8713]], "relaxed_in": "r²SCAN", "starting_structure": "a calculated one from the Alexandria database"}, "values": {"plasma_frequency_eV": 5.03, "rms_fermi_velocity_1e5_m_per_s": 7.44, "resistivity_times_mean_free_path_1e-16_ohm_m2": 15.2, "lowest_plasma_frequency_eV": 4.09, "highest_plasma_frequency_eV": 5.43, "resistivity_times_mean_free_path_along_best_axis_1e-16_ohm_m2": 12.9, "resistivity_times_mean_free_path_along_worst_axis_1e-16_ohm_m2": 23.9}, "ground_state": {"method": "r²SCAN", "program": "dft", "energy_above_hull_meV_per_atom": 36, "magnetic_order": "none"}, "notes_on_the_results": {"notes": ["The plasma frequency is 5.43 eV in the ab plane and 4.09 along c, with a root mean square of 5.03. On their own k-mesh, these sums have 0.36 states per eV and atom at the Fermi level.", "The resistivity times λ is 12.9 × 10⁻¹⁶ Ω m² in the ab plane and 23.9 along c, with a harmonic mean of 15.2."]}, "run_times": {"this_property": ["r²SCAN single point with band energies (10 atoms, 256 k-points, bands at 50 k-points): 25 s on 4 vCPUs (AMD EPYC).", "r²SCAN single point with band energies, 4 runs (10 atoms, 256 k-points): from 14 s (bands at 252 k-points) to 30 s (bands at 320 k-points) on 16 vCPUs (AMD EPYC), summing to 88 s.", "BoltzTraP2, band interpolation and Boltzmann transport, 3 runs (10 atoms, 5 bands): from 8 s (105 irreducible k-points) to 9 s (252 irreducible k-points) on 4 vCPUs (AMD EPYC), summing to 26 s.", "Together these used 27 vCPU-minutes."]}}